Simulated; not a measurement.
{"step": "AlCl* + H* → Al* + HCl*", "face": "Rh(211)", "about": "Part of a network of reactions for the thermal atomic layer deposition of Rh on itself. The slab was cut from the crystal at rev-vdW-DF2's lattice (a = 3.811 Å), and is 8.4 Å thick, with its lowest 50% of atoms held. It has (111) terraces three atoms wide, between (100) steps. In rev-vdW-DF2's tests of this slab with Cl, CO and an adatom, a finer k-mesh than the energies' moved an energy of adsorption by up to 0.02 eV (1.3%), a wider cell (where the site was the same) by 0.006 eV (0.4%), and more held layers by 0.03 eV (1.7%), where the percentages are of those energies' mean size. The clean slab has no moment in rev-vdW-DF2, but r²SCAN+rVV10 has a magnetic state that is 2 meV an atom lower, which isn't used.", "method": "Plane-wave PAW DFT in our DFT code. rev-vdW-DF2 made the structures and vibrations, from starts that learned potentials proposed, and r²SCAN+rVV10, optB88-vdW and RPBE are single points on those structures. optB88-vdW is close kin to rev-vdW-DF2, so their agreement shows little, and RPBE has no dispersion, so it binds large fragments too weakly. A star marks what is adsorbed. Each fragment is alone in its cell on a clean face, where a film that grows is crowded and rough. Energies are electronic, with no zero-point energy unless they say so. The slab is Rh72, with its lowest 36 atoms held, in a cell of 1.07 nm² by 25 Å, with a dipole correction. Its k-mesh is 2×2 shifted for structures and 3×3 for energies, which are extrapolated from a Gaussian smearing of 0.2 eV. Each energy had a search for lower electronic states. rev-vdW-DF2's also tested for a magnet, and the other methods have spin only where it found one. Reactants and products are each at their lowest found, and apart, from runs that aren't among those timed here.", "search": "The learned potential PET-MAD began 36 scans and 80 guesses with the bonds half made, and refined the lowest.", "known_errors": ["Against 9 binding energies of H, O and small molecules on Ru, Rh and Ir, derived from measurements, the mean absolute error was 0.33 eV (29% of the mean size) in rev-vdW-DF2, 0.49 (43%) in r²SCAN+rVV10, 0.33 (29%) in optB88-vdW and 0.29 (25%) in RPBE. In rev-vdW-DF2, all of them were too strong. RPBE's error is mostly that of NH₃ and two alkanes, which it binds too weakly or not at all. In rev-vdW-DF2, 7 differences between them of over 0.2 eV (0.61 on average) were 25% off, and 100% had the right sign. So rev-vdW-DF2 missed our pass mark (0.2 eV and 25%, with differences under 50% off and 85% right in sign). Trends between faces are barely tested. No measured case had a halogen, a precursor or a large ligand, or was on Mo or a compound.", "In all 26 whole reactions that were checked against tabulated enthalpies (of metal halides, carbonyls and RuO₄), all four methods put the way from the gaseous precursor to the film too far uphill, by a mean 1.6 to 1.9 eV a molecule (47% to 57% of the mean size). Their spread doesn't show this error, and how it's shared among the steps is unknown.", "A random 162 steps were searched again on PET-MAD alone, about three times as hard and from another seed. In rev-vdW-DF2 its top was over 0.1 eV lower (about 14% of a typical barrier) in 24, and that much higher in 11. Only 10 of the lower ones were converged saddles that lead to the products, and those were at most 0.5 eV lower.", "As a test of the program alone, VASP made r²SCAN+rVV10 single points on the same structures for 1099 steps of smaller fragments without spin. Its barriers differed from our DFT code's by a mean 0.004 eV (0.6% of their mean size), and by at most 0.03."], "outcome": "Its barrier is unknown, which doesn't show that the step is slow. The search with the potential found no path from these reactants to these products.", "notes": ["HCl* has no energy, as it relaxed to Cl* + H*."], "run_times": ["a search for a fragment's poses with the learned potential PET-MAD (74 atoms): 142 s on 16 vCPUs (AMD EPYC).", "a search for a step's saddles with the learned potential PET-MAD (75 atoms): 1,289 s on 16 vCPUs (Intel Xeon)."]}